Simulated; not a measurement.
{"formula": "MgPuO4", "space_group": "P2_1/c", "property": "relaxed structure and formation energy", "method": {"name": "r²SCAN+U (U = 1 eV on Pu)", "program": "dft", "known_error": "On 18 oxides and halides of Np and Pu in our tests, each left out of the fit of its elements' energies, it missed measured formation enthalpies by 0.04 eV per atom on average, but, partly against estimated enthalpies, it put some halides 0.05 to 0.27 too low."}, "notes": ["A learned potential took the relaxation's first steps, and DFT finished it. No distortion of lower symmetry was looked for, except any that an order of spins or orbitals brings, so the crystal may be unstable against one.", "The values with spin–orbit coupling rest on a further run, with no atom moved and the spins started along c. All the others leave it out.", "The hull is built from a list of measured and predicted phases of these elements, in the same method. Most of those were relaxed by a learned potential and then loosely by DFT, which in a few left the potential's cell as it was.", "The energies of the metals with a U, and of O₂, F₂ and Cl₂, each have a shift that is fitted to measured formation enthalpies.", "The density takes Pu's mass number as 244.", "A label such as O1 counts that element's sites, in the structure's order.", "The formation energy is relative to hcp Mg, Pu's fitted energy and O₂'s fitted energy.", "The moments on plutonium are the spins alone, without the orbital moment, which opposes the spin and is usually as large or larger. The real moments on plutonium, and their order, may be quite different, or they may vanish.", "Plutonium has no stable isotope, so this crystal is radioactive.", "The formation energy isn't corrected for spin–orbit coupling.", "In our tests on NpO₂ and PuO₂, the gap in r²SCAN+U was 0.9 to 1.4 eV too narrow (against the measured gaps in McCleskey et al., J. Appl. Phys. 113, 013515, 2013).", "r²SCAN+U can choose the wrong magnetic order, or give one to a crystal that really has none."], "caution": "Some of these results are doubtful; see the notes after them.", "structure": {"cell": {"a": 5.695, "b": 4.96, "c": 6.047, "beta": 115.31}, "sites": [["Mg", "2a", 0, 0, 0], ["Pu", "2d", 0.5, 0, 0.5], ["O", "4e", 0.1792, 0.1899, 0.3611], ["O", "4e", 0.3348, 0.6998, 0.6613]], "relaxed_in": "r²SCAN+U (U = 1 eV on Pu)", "before_relaxation": {"source": "a guess, made by putting other elements into another crystal's structure, and relaxing or resizing it with learned potentials", "space_group": "P2_1/c", "cell": {"a": 5.685, "b": 4.99, "c": 5.98, "beta": 114.98}, "sites": [["Mg", "2a", 0, 0, 0], ["Pu", "2d", 0.5, 0, 0.5], ["O", "4e", 0.1742, 0.1834, 0.3661], ["O", "4e", 0.3412, 0.6949, 0.6589]]}}, "values": {"formation_energy_eV_per_atom": -2.737, "energy_above_hull_meV_per_atom": 85, "band_gap_eV": 1.08, "gap_is_direct": true, "least_direct_gap_eV": 1.08, "density_g_per_cm3": 7.15, "volume_Å3_per_atom": 12.87, "magnetic_order": "ferromagnetic", "kind_of_order_is_decided_in_this_method": false, "net_moment_μB_per_formula_unit": 2.0, "band_gap_with_spin_orbit_eV": 1.05, "dimensions_of_bonding": 3, "is_polar": false, "nearest_neighbours_Å": {"Pu–O": 1.9, "Mg–O": 1.99}, "neighbours": {"Mg": "6 O (2 at 1.99, 2 at 2.19 and 2 at 2.20 Å) [MgO₆ octahedron, uneven bonds, angles 78 to 102°]", "Pu": "6 O (2 at 1.90, 2 at 2.10 and 2 at 2.20 Å) [PuO₆ octahedron, uneven bonds, angles 82 to 98°]", "O1": "1 Pu at 1.90 Å and 2 Mg at 2.19 and 2.20 Å", "O2": "1 Mg at 1.99 Å and 2 Pu at 2.10 and 2.20 Å"}, "shortest_distances_of_other_pairs_Å": {"Mg–Pu": 3.14, "Mg–Mg": 3.91, "Pu–Pu": 3.91}, "lowest_mixture_of_other_formulas": [{"formula": "PuO2", "space_group": "Fm-3m", "share_of_atoms": 0.5, "formation_energy_eV_per_atom": -3.613, "structure_is_from": "the Materials Project"}, {"formula": "MgO", "space_group": "Fm-3m", "share_of_atoms": 0.333, "formation_energy_eV_per_atom": -3.047, "structure_is_from": "the Materials Project"}, {"formula": "O2", "share_of_atoms": 0.167}], "energy_above_that_mixture_meV_per_atom": 85}, "notes_on_the_results": {"notes": ["Through its 6 O, Mg shares edges with 2 Pu, and corners with 4 Mg (Mg–O–Mg 126°) and 4 Pu. Through its 6 O, Pu shares edges with 2 Mg, and corners with 4 Mg and 4 Pu (Pu–O–Pu 131°).", "Another structure of this formula, one built by analogy with a form of MgUO₄, in space group Cmmm, lies 5 meV per atom below the crystal, which counts as a tie, and its volume is about 4% smaller.", "The relaxed crystal is itself among the listed phases, one built by analogy with a form of CaPuO₄.", "The magnetic order is undecided, since the lowest states are too close to rank with confidence.", "The gap depends on the order: in r²SCAN+U and on the same k-points, another state, with opposed spins and no net moment, has a gap that is 0.10 eV wider.", "Occupations of the f shells' natural orbitals, out of 1 for each spin, with U = 1 eV on Pu: Pu, majority 0.99, 0.98, 0.60, 0.38, 0.29, 0.23, 0.16 and minority 0.40, 0.24, 0.21, 0.15, 0.13, 0.06, 0.00. These 5f orbitals are found without spin–orbit coupling, which would mix them, so the real states are combinations of them.", "The electrons with a U may settle in several states, and this is the lowest that a search found in this cell.", "The band gap is direct, at the zone-boundary point k = (0.5, 0, 0). Both edges of the gap belong to the majority spin. Here k is in the reciprocal axes of the conventional cell."]}, "run_times": {"relaxation_and_ground_state": ["The learned potential PET-OMat, first guess at the structure, which DFT may not use (12 atoms): 15 s on 4 vCPUs (Intel Xeon).", "r²SCAN+U single point, 15 runs: from 10 s (12 atoms, 64 k-points, light settings) to 3.0 min (24 atoms, 32 k-points, spin-polarised, light settings) on 4 vCPUs, summing to 15 min.", "r²SCAN+U single point, 8 runs (spin-polarised): from 23 s (24 atoms, 32 k-points, light settings) to 11 min (48 atoms, 72 k-points) on 16 vCPUs (Intel Xeon), summing to 17 min.", "r²SCAN+U search for the lowest filling of the orbitals, 2 runs (12 atoms, spin-polarised, light settings): 24 s (20 k-points) and 1.8 min (3×3×3 k-mesh) on 4 vCPUs (Intel Xeon).", "r²SCAN+U relaxation (12 atoms, 120 k-points, spin-polarised, 8 steps): 2.3 min on 16 vCPUs (Intel Xeon).", "r²SCAN+U single point with band energies, 3 runs (12 atoms, 288 k-points, spin-polarised): from 24 s (bands at 22 k-points) to 67 s (bands at 144 k-points) on 16 vCPUs, summing to 2.1 min.", "r²SCAN+U single point with band energies (12 atoms, 40 k-points, bands at 14 k-points, spin-polarised): 20 s on 4 vCPUs (AMD EPYC).", "r²SCAN+U+SOC single point with band energies (12 atoms, 40 k-points, bands at 14 k-points): 88 s on 16 vCPUs (Intel Xeon).", "Together these used 7.4 vCPU-hours."]}}